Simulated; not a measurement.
{"formula": "SmMn2Si2", "space_group": "I4/mmm", "property": "Bader charges", "method": {"name": "r²SCAN, with Bader's analysis of the density", "program": "our DFT code", "known_error": "In our tests on ten compounds of lanthanides with 4f in the core, our DFT code's charge on the lanthanide was 0.03 to 0.08 e higher than VASP's, and no other element's differed by more."}, "notes": ["A Bader charge is not an oxidation state: in a salt it's usually smaller, and in an alloy it also counts how the atoms share the space.", "Our own script averages the atoms' charges, and gives any maximum of the density on a bond between two like atoms of a non-metal or metalloid to those atoms.", "Electrons between the atoms, as in an electride, count as an atom's unless the density has a maximum there.", "The remaining notes are on the crystal's structure and ground state.", "Sm is calculated as trivalent, with its 4f electrons held in the core, so their moment and levels are left out. Its PAW file is pslibrary's, regenerated with an added f projector that was set by agreement with VASP.", "r²SCAN can give a metal moments that are too large, or that the real one lacks, and can choose the wrong order.", "r²SCAN's large moments on Mn made several metals' volumes over 5% too large in our tests."], "values": {"mean_charges_e": {"Sm": 1.54, "Mn": 0.31, "Si": -1.09}, "mean_basin_volumes_Å3": {"Sm": 18.2, "Mn": 13.8, "Si": 20.4}}, "structure": {"cell": {"a": 4.08, "c": 10.419}, "sites": [["Sm", "2a", 0, 0, 0], ["Mn", "4d", 0, 0.5, 0.25], ["Si", "4e", 0, 0, 0.3836]], "relaxed_in": "r²SCAN", "starting_structure": "a calculated one from the Materials Project"}, "ground_state": {"method": "r²SCAN", "program": "our DFT code", "energy_above_hull_meV_per_atom": 0, "magnetic_order_without_4f_moments": "antiferromagnetic"}, "run_times": {"this_property": ["Our DFT code, r²SCAN single point with Bader charges (5 atoms, 972 k-points, spin-polarised): 31 s on 4 vCPUs (AMD EPYC)."]}}